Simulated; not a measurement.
{"formula": "Mg3ZnO4", "space_group": "Cmmm", "property": "point defect", "of": {"defect": "interstitial O"}, "method": {"name": "r²SCAN supercell at one k-point, searched from several starting structures in PBEsol, corrected for its size, and set against HSE06's band edges", "program": "VASP 6.6.1, with our DFT code for the band edges and the permittivity, and pydefect 0.10.1 for the correction"}, "notes": ["Charges from +2 to −2 were calculated, in a supercell of 96 atoms whose images lie 10.3 Å apart. There, at one mean-value k-point, away from Γ, VASP relaxed 16 defect structures with PBEsol, and then, with r²SCAN, the best at each charge that the defect held. A relaxation stops, often at its first step in the second functional, once it is predicted to gain under 4 meV more in the first or 8 meV in the second, and that gain is counted. One that runs out of steps may have up to 50 meV left. The size correction (after Kumagai and Oba) uses a static permittivity of 12.0 to 12.8 by axis.", "O₂ is taken as no richer than at 1000 K and 1 bar, and all else is at 0 K.", "The remaining notes are on the crystal's structure and ground state.", "The gap in r²SCAN is typically 20 to 30% too narrow, by our tests."], "caution": "Some of these results are doubtful; see the notes after them.", "values": {"host_band_gap_eV": 5.29, "stable_charges": null, "transition_levels": [{"charges": "+1/0", "above_valence_band_eV": null, "below_conduction_band_eV": null}, {"charges": "0/-2", "above_valence_band_eV": 4.39, "below_conduction_band_eV": 0.9}], "formation_energy_with_fermi_level_at_valence_band_top_eV": {"+1": null, "0": 3.56, "-1": 8.09, "-2": 12.33}, "formation_energy_with_fermi_level_in_mid_gap_eV": 3.56, "growth_for_these_energies": {"favours_the_defect": "most", "chemical_potentials_from_elements_at_0_K_eV": {"O": -1.1}, "in_equilibrium_with": ["the phases into which the crystal would decompose, in its place", "O₂ gas at 1000 K and 1 bar"]}, "opposite_growth": {"chemical_potentials_from_elements_at_0_K_eV": {"O": -3.27}, "in_equilibrium_with": ["the phases into which the crystal would decompose, in its place", "elemental Zn", "solid ZnO from the Materials Project"], "adds_to_formation_energy_eV": 2.17}, "unpaired_electrons": {"+1": 1, "0": 0, "-2": 0}, "capture_of_a_carrier": {"charge_before": -2, "captures": "hole", "zero_phonon_line_eV": 4.24, "relaxation_energy_eV": 1.84, "mean_phonon_energy_meV": 38, "huang_rhys_factor": 48.0, "classical_barrier_to_nonradiative_capture_eV": 0.77, "emission_peak_if_radiative_eV": 2.39, "emission_width_at_300_K_eV": 0.79}}, "structure": {"cell": {"a": 5.965, "b": 8.44, "c": 2.987}, "sites": [["Mg", "2a", 0, 0, 0], ["Mg", "4f", 0.25, 0.25, 0.5], ["Zn", "2b", 0.5, 0, 0], ["O", "4h", 0.2452, 0, 0.5], ["O", "4i", 0, 0.2473, 0]], "relaxed_in": "r²SCAN", "starting_structure": "a calculated one from the Alexandria database"}, "ground_state": {"method": "r²SCAN", "program": "our DFT code", "energy_above_hull_meV_per_atom": 24, "magnetic_order": "none"}, "notes_on_the_results": {"notes": ["Aligned by the mean electrostatic potential, HSE06's valence-band top lies 0.94 eV below r²SCAN's, and its conduction-band bottom 0.16 eV above r²SCAN's, whose gap is 4.19 eV with the supercell's settings. Unless it is said below, a deep level stays put while those edges move, so its depth changes by that edge's shift.", "The level (0/−2) takes more than one electron at once (negative U), and there the charge −1 lies 0.15 eV higher.", "At a charge of −2, it has 2 Zn at 1.83 Å and 2 Mg at 1.86 Å. At a charge of 0, it has 1 O at 1.44 Å. At a charge of +1, with one unpaired electron and 42% of the atoms' spin on three O, it has 1 O at 1.40 Å, and one O atom has moved 0.7 Å away from it.", "These energies put the crystal 24 meV per atom above its competing phases of other formulas, which is within the functional's error, so it is taken as level with them, which narrows the chemical potentials' range or fixes them. From its element at 0 K, whatever else that would form, it costs 1.10 eV less.", "At a charge of −2 the defect can capture a hole from the valence-band top, which frees 4.24 eV. The atoms then move, by 3.9 amu^½ Å in mass-weighted distance, and give 1.84 eV to phonons, so the emission peaks at 2.39 eV. Of that relaxation, 0.47 eV is the correction for the cell's size, mostly for the ions' polarisation beyond it. The motion and its forces are only those within the cell. By the forces that set off that motion, the phonons' mean energy is 38 meV, and so the Huang–Rhys factor is 48. That makes the band 0.63 eV wide at half its height in the cold, and 0.79 eV at 300 K. The two states' parabolas cross 0.77 eV up, which is the classical barrier to capture without light. Any error in HSE06's gap passes into these energies. This capture is at the level (−1/−2), 4.24 eV above the valence-band top and 1.05 eV below the conduction-band bottom. That isn't among the levels above, since the state at a charge of −1 seems to miss being stable by 0.15 eV (which isn't settled) where it comes nearest. In that state, with one unpaired electron and 88% of the atoms' spin on two O, it has 2 Zn at 1.86 Å, 2 Mg at 1.89 to 2.37 Å and 1 O at 1.91 Å, and one O atom has moved 0.8 Å away from it. Stiff modes rule the phonons' mean energy, so the Huang–Rhys factor is a lower bound. The hole is taken from its band's edge, though by this method it first traps itself in this crystal, by 0.63 eV, which would lower the zero-phonon line by as much. In our tests in GaN, this method's emission peaks were 0.15 to 0.9 eV too low.", "This method gives each carrier all of its band edge's move from r²SCAN to HSE06, or none of it, though a carrier may really take a part. Carriers that several atoms near the defect share are given none, which may leave the calculated state too low at a charge of +1. Carriers in a wide orbital are given all of it, which raises the calculated state by 1.9 eV at a charge of +2, and may be too much. So the energy at a charge of +2 or +1 turns on that, and isn't settled. That leaves the list of stable charges and the level (+1/0) unsettled.", "These numbers aren't settled, and are only for information. The charges that came out stable are +1, 0 and −2. With the Fermi level at the valence-band top, the formation energy came out at 3.92 eV at a charge of +2 and 2.54 eV at +1. Counted from the valence-band top, the runs put the level (+1/0) at 1.01 eV.", "Each charge's spin was chosen at a k-point that splits degenerate levels, and in PBEsol unless another came close there, so a higher one may be the true one. Only its likeliest places were calculated, so a lower one may have been missed. Only the nearest neighbours are listed, so longer bonds may be left out. HSE06 often makes so wide a gap too narrow, by a few tenths of an eV or, in the widest, by over 2 eV, so levels may lie further from one edge or both than is given, and one just inside the true gap may be missed. The edges' error also passes into the formation energies of charged states, and of those with a shallow or localised carrier.", "Another form of this crystal is 1 meV per atom lower, so this one may be unstable to a distortion that this supercell can't hold."], "on_the_method": {"known_error": "This sort of defect wasn't checked systematically, but donors' levels deeper than 0.1 eV were 0.4 eV from measured ones on average, and anion vacancies' 0.6 eV; formation energies were 0.5 eV off for Schottky and Frenkel pairs, nearly all in halides, and a like calculation of neutral oxygen vacancies was 0.8 eV off."}}, "run_times": {"this_property": ["Our DFT code, r²SCAN single point (8 atoms, 120 k-points): 3 s on 4 vCPUs (AMD EPYC).", "Our DFT code, HSE06 single point with band energies (8 atoms, 105 k-points, bands at 4 k-points): 17 s on 16 vCPUs (Intel Xeon).", "Our DFT code, r²SCAN single point with band energies (8 atoms, 250 k-points, bands at 4 k-points): 4 s on 4 vCPUs (AMD EPYC).", "Our DFT code, r²SCAN DFPT Γ-point phonons, permittivity and Born charges with their ground state (8 atoms, 120 k-points, further k-points of its own for the field's response): 10 s on 16 vCPUs (AMD EPYC).", "pydefect, finite-size charge corrections, 17 runs: 2 to 4 s each on 4 vCPUs (AMD EPYC), summing to 46 s.", "Its runs, timed or not, include those on the perfect crystal, and any on an element, but not those behind its hull of competing phases."]}}